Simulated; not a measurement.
{"formula": "Pb2As2O7", "space_group": "C2/m", "property": "relaxed structure and formation energy", "method": {"name": "r²SCAN", "program": "dft", "known_error": "On oxides and halides in our tests, it missed measured formation enthalpies by 0.07 eV per atom and volumes by 1% on average. Its competing phases and elements may have used any of our builds. Put on one zero, their energies agreed within 0.13 meV per atom in nine of ten, but about one magnetic run in fifty ended in another state."}, "notes": ["A learned potential took the relaxation's first steps, and DFT finished it. No distortion of lower symmetry was looked for, except any that an order of spins or orbitals brings, so the crystal may be unstable against one.", "The values with spin–orbit coupling rest on a further run, with no atom moved. All the others leave it out. In our tests on four compounds of Pb, formation energies lay 0.12 eV per atom below measured enthalpies on average without the coupling, and 0.03 below with it.", "The hull is built from a list of measured and predicted phases of these elements, in the same method. Most of those were relaxed by a learned potential and then loosely by DFT, which in a few left the potential's cell as it was.", "Without spin–orbit coupling, which lowers free atoms of Tl, Pb, Bi and Po, the cohesive energy is too high.", "A label such as O1 counts that element's sites, in the structure's order.", "The formation energy is relative to fcc Pb, black As (not its usual form) and O₂ molecules.", "Our list of phases has no other structure of this formula, so none was compared.", "The gap in r²SCAN is typically 20 to 30% too narrow, by our tests.", "With spin–orbit coupling a gap in r²SCAN is usually too narrow, so it needn't be nearer the real one than the gap without."], "values": {"formation_energy_eV_per_atom": -1.387, "energy_above_hull_meV_per_atom": 41, "cohesive_energy_eV_per_atom": 4.23, "band_gap_eV": 2.77, "gap_is_direct": false, "least_direct_gap_eV": 2.85, "density_g_per_cm3": 6.18, "volume_Å3_per_atom": 16.52, "magnetic_order": "none", "formation_energy_with_spin_orbit_eV_per_atom": -1.322, "band_gap_with_spin_orbit_eV": 2.59, "least_direct_gap_with_spin_orbit_eV": 2.65, "dimensions_of_bonding": 3, "is_polar": false, "nearest_neighbours_Å": {"As–O": 1.67, "Pb–O": 2.46}, "neighbours": {"Pb": "6 O (2 at 2.46, 2 at 2.51 and 2 at 2.63 Å)", "As": "4 O (2 at 1.67, 1 at 1.68 and 1 at 1.75 Å) [AsO₄ tetrahedron, angles 106 to 115°]", "O1": "2 As at 1.75 Å (180° apart)", "O2": "1 As at 1.68 Å and 2 Pb at 2.46 Å", "O3": "1 As at 1.67 Å and 2 Pb at 2.51 and 2.63 Å"}, "shortest_distances_of_other_pairs_Å": {"Pb–Pb": 3.87}, "lowest_mixture_of_other_formulas": [{"formula": "Pb3(AsO4)2", "space_group": "P2_1/c", "share_of_atoms": 0.591, "formation_energy_eV_per_atom": -1.453, "structure_is_from": "the Materials Project"}, {"formula": "PbAs2O6", "space_group": "P-31m", "share_of_atoms": 0.409, "formation_energy_eV_per_atom": -1.393, "structure_is_from": "the Materials Project"}], "energy_above_that_mixture_meV_per_atom": 41}, "measured": ["Measured on Pb2As2O7 (phase not stated): density 6.85 g/cm³ (given as specific gravity).", "Measured on Pb2As2O7 (phase not stated): density 6.85 g/cm³ (288 K, specific gravity 15/15 C)."], "structure": {"cell": {"a": 7.386, "b": 10.106, "c": 4.947, "beta": 100.14}, "sites": [["Pb", "4g", 0, 0.3067, 0], ["As", "4i", 0.2237, 0, 0.4277], ["O", "2c", 0, 0, 0.5], ["O", "4i", 0.3654, 0, 0.7342], ["O", "8j", 0.2444, 0.1397, 0.2556]], "relaxed_in": "r²SCAN", "before_relaxation": {"source": "a calculated one, made by putting other elements into a structure from the Materials Project or the Crystallography Open Database and relaxing it with the learned potential PET-OMat", "space_group": "C2/m", "cell": {"a": 7.526, "b": 10.212, "c": 5.029, "beta": 100.37}, "sites": [["Pb", "4g", 0, 0.3081, 0], ["As", "4i", 0.2209, 0, 0.4197], ["O", "2c", 0, 0, 0.5], ["O", "4i", 0.3673, 0, 0.7235], ["O", "8j", 0.238, 0.1408, 0.2433]]}}, "notes_on_the_results": {"notes": ["Through its 6 O, Pb shares edges with 3 Pb, and corners with 6 As. Through its 4 O, As shares corners with 6 Pb and 1 As (As–O–As 180°).", "The relaxed crystal is itself among the listed phases, one from Alexandria.", "No moments survive from a start with parallel spins.", "The band gap is indirect, from a point near k = (0.21, 0, 0.29) to a point near k = (0.22, 1, −0.22). The least direct gap lies at the zone-boundary point k = (0, 0, 0.5). Here k is in the reciprocal axes of the conventional cell."]}, "run_times": {"relaxation_and_ground_state": ["The learned potential PET-MAD, first guess at the structure, which DFT may not use (11 atoms): 13 s on 4 vCPUs (AMD EPYC).", "r²SCAN single point (11 atoms, 48 k-points, spin-polarised): 9 s on 16 vCPUs (AMD EPYC).", "r²SCAN single point (11 atoms, 36 k-points): 5 s on 4 vCPUs (Intel Xeon).", "r²SCAN relaxation (11 atoms, 48 k-points, 8 steps): 14 s on 4 vCPUs (AMD EPYC 9R45).", "r²SCAN relaxation (11 atoms, 252 k-points, 2 steps): 3 s on one H100 GPU.", "r²SCAN single point with band energies (11 atoms, 48 k-points, bands at 119 k-points): 6 s on 16 vCPUs (Intel Xeon).", "r²SCAN single point with band energies, 2 runs (11 atoms, 48 k-points): 12 s (bands at 56 k-points) and 16 s (bands at 35 k-points) on 4 vCPUs (Intel Xeon).", "r²SCAN+SOC single point with band energies, 2 runs (11 atoms, 36 k-points): 8 s (bands at 13 k-points) and 10 s (with a search for the band edges over many further k-points) on 16 vCPUs (Intel Xeon).", "Together these used 13 vCPU-minutes and 3 s of an H100."]}}